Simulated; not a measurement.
{"material": "amorphous SiO₂/largely crystalline HfO₂ with an oxide layer of 75% Mo and 25% In", "family": "dipole layers between amorphous silica and largely crystalline hafnia", "design": {"dopant": "Mo", "codopant": "In", "share": 25}, "added_cations_1e14_per_cm2": {"In": 1.81, "Mo": 5.44}, "method": "Learned potentials made this structure. NEP89 quenched the two films, and PET-MAD relaxed them, and then, with every mass set to 25 u, melted the middle of the stack at 5000 K, held it at 3200 K for 4.5 ps, cooled it to 1400 K in 9 ps and then to 100 K, and relaxed it. r²SCAN at 500 eV (PAW, Γ point, dipole correction) then relaxed it for up to 12 steps, towards 0.12 eV/Å. Atoms tagged 0 stayed where the potentials put them, and those tagged 2 moved as one body. The undoped stacks' and crystalline oxides' values were calculated beforehand in the DFT code, with the same PAW files. A threshold shift is the vacuum step of a blank, which is the same stack with a layer of HfO₂, less this stack's.", "check_against_measurements": "This method missed its check: for six elements, differences between mean shifts were 0.32 V off, where 0.25 was allowed and predicting no change gives 0.44. That supports a large change's direction, and not its size. The other quantities are unchecked. No measured shift was compared for In. No measured shift was compared for Mo.", "limits": "There is no silicon channel, gate metal or fixed charge, and the layer was put at the interface by hand. The potentials have no explicit long-range electrostatics. PET-MAD's energies favour large dipoles more than r²SCAN's do, so it probably exaggerates differences between layers. The slab's free faces can set its gap. The melt's height is fixed by an assumed volume for each oxide, which the added thickness mostly repeats.", "note": "This is one small glass. Its step scatters from glass to glass by 0.6 to 1.2 V, depending on the layer, so only the mean of many is a prediction. A state's shares are as the DFT code divides it among the atoms, and another division would give other shares.", "zero_of_the_shifts": "The blank only adds HfO₂ to HfO₂, which should shift nothing, yet its vacuum step lies 0.26 ± 0.05 V from that of the stack with no layer, for an unknown cause. So the zero of these shifts is unsure by about that much, and those from the blank were mostly more negative than the measured ones.", "threshold_shift_of_all_cells_V": {"mean": -0.289, "standard_error": 0.073, "cells": 125, "mean_from_the_stack_with_no_layer": -0.028}, "r2SCAN": {"vacuum_step_hafnia_less_silica_eV": -0.88, "slab_gap_eV": 1.673, "highest_filled_state_shares": {"Si": 0.0, "O": 0.95, "Hf": 0.04, "Mo": 0.0, "In": 0.0}, "lowest_empty_state_shares": {"Si": 0.0, "O": 0.38, "Hf": 0.01, "Mo": 0.59, "In": 0.02}, "threshold_shift_V": -0.747, "largest_force_left_eV_per_angstrom": 0.116, "dopants": {"In": {"effective_coordination_number": 4.39, "oxygen_bond_angstrom": 2.08, "share_of_its_oxygens_on_Si": 0.44, "share_of_its_oxygens_on_Hf": 0.44}, "Mo": {"effective_coordination_number": 4.19, "oxygen_bond_angstrom": 1.803, "share_of_its_oxygens_on_Si": 0.12, "share_of_its_oxygens_on_Hf": 0.58}}, "Si_O_Si_bridges": 44, "oxygens_on_one_Si": 8, "O_O_bonds": 0}, "structure_from_the_learned_potentials": {"cell_angstrom": [10.5, 10.5, 31.0], "elements": "Si Si O O Si O O Si O Si Si Si O O O O Si Si O O O O Si O O O O O Si O Si O O O O O Si O Si O Si O O O O O O O O O Si O Si Si Si Si O Si O O O O O Si Si O O O O O O Si O O O O O O Hf O O O O O Hf O O Hf O Hf O O Hf O O O Hf Hf O Hf Hf O O Hf O O O O Hf Hf O Hf Hf Hf O O O O Hf O O O O O O O Hf O Hf Hf O O Hf O O O O Hf Hf Hf O Hf O O O O O Mo O O Mo O O O O O In O Mo In Mo O O O O O O O O Mo O O Mo", "tags": "10011110111001011101001010100101101010011100011111101000111000010011101011221221211222222111112112122221121222212121111222111111212221212121112211111111111111111111111111111", "positions_angstrom": [[5.887, 3.465, 13.675], [10.06, 7.42, 6.579], [2.42, 7.739, 7.717], [3.692, 8.148, 10.041], [7.184, 0.077, 14.607], [0.565, 3.402, 9.738], [8.745, 5.73, 10.267], [6.4, 3.985, 7.125], [5.682, 10.169, 10.84], [2.476, 1.46, 12.121], [8.078, 2.513, 11.77], [7.18, 6.887, 6.272], [9.618, 8.591, 7.631], [4.082, 1.258, 12.148], [2.889, 2.609, 8.641], [0.585, 9.27, 9.946], [0.487, 3.55, 11.347], [7.454, 4.87, 9.842], [6.654, 5.325, 6.183], [0.321, 5.105, 11.734], [2.307, 5.9, 5.922], [6.117, 7.909, 5.542], [4.907, 5.242, 11.232], [0.992, 3.598, 7.115], [4.036, 4.264, 10.295], [8.722, 7.001, 5.713], [9.811, 7.602, 11.652], [6.251, 1.048, 8.689], [8.091, 9.01, 7.995], [5.304, 4.316, 12.464], [3.432, 8.661, 8.567], [1.934, 0.684, 10.847], [2.013, 0.921, 13.614], [0.709, 1.144, 8.563], [6.133, 5.728, 10.277], [4.889, 4.062, 7.695], [9.46, 6.025, 11.72], [2.571, 5.163, 8.396], [4.986, 8.916, 6.167], [1.851, 7.952, 11.867], [1.477, 0.03, 9.444], [0.178, 9.926, 12.487], [0.806, 8.001, 5.675], [0.138, 6.085, 7.34], [6.625, 2.439, 6.544], [6.043, 0.063, 13.464], [7.809, 1.099, 11.038], [6.595, 8.163, 18.416], [9.692, 2.714, 11.956], [7.438, 3.557, 10.757], [3.43, 7.906, 11.607], [2.778, 10.134, 8.56], [0.473, 8.689, 11.476], [1.266, 2.675, 8.45], [3.678, 4.028, 8.761], [6.469, 0.862, 7.064], [4.097, 6.47, 11.89], [4.988, 10.395, 12.273], [7.264, 2.718, 13.182], [7.447, 4.266, 8.324], [7.717, 10.283, 7.008], [4.834, 8.659, 7.773], [3.55, 8.438, 5.48], [6.902, 0.265, 9.987], [1.484, 5.181, 7.17], [7.299, 7.582, 7.758], [1.858, 2.97, 12.041], [7.842, 9.541, 9.489], [6.9, 1.174, 15.748], [5.354, 0.035, 6.139], [4.077, 9.083, 12.512], [2.321, 7.546, 6.102], [7.734, 4.265, 21.836], [4.688, 4.116, 20.384], [3.644, 4.332, 25.469], [6.089, 7.826, 25.516], [7.497, 1.054, 21.944], [6.409, 6.075, 23.704], [7.526, 0.827, 23.984], [1.936, 3.614, 15.838], [3.688, 6.071, 23.508], [7.41, 9.103, 15.198], [2.827, 7.904, 21.746], [8.943, 9.574, 23.507], [7.526, 4.326, 23.99], [8.897, 7.827, 25.465], [3.643, 0.827, 25.459], [2.277, 7.824, 23.986], [6.084, 0.822, 25.509], [1.214, 4.432, 19.968], [5.763, 0.728, 18.327], [4.804, 1.114, 20.965], [9.718, 0.051, 19.241], [1.896, 6.802, 16.849], [8.89, 0.829, 25.461], [5.054, 7.406, 14.904], [0.677, 7.263, 18.553], [10.191, 6.074, 25.093], [0.02, 6.421, 20.25], [2.278, 4.326, 23.99], [4.942, 9.572, 25.088], [6.408, 2.577, 23.702], [1.163, 9.575, 23.706], [6.608, 0.412, 20.33], [0.166, 1.812, 15.117], [6.088, 4.322, 25.52], [2.2, 2.735, 19.834], [8.936, 2.58, 23.508], [4.94, 6.073, 25.096], [2.274, 0.826, 23.988], [3.687, 2.582, 23.51], [8.949, 5.81, 21.39], [7.529, 7.824, 23.99], [3.42, 2.517, 21.328], [1.158, 6.074, 23.699], [9.619, 7.457, 17.415], [5.37, 6.701, 20.537], [7.842, 6.279, 19.704], [8.89, 2.453, 21.379], [8.895, 4.332, 25.466], [3.69, 9.572, 23.504], [1.157, 2.575, 23.699], [10.201, 1.119, 20.81], [7.945, 1.77, 19.546], [8.629, 3.431, 16.304], [10.164, 4.059, 21.176], [7.806, 1.824, 17.397], [0.587, 9.147, 19.045], [10.19, 9.574, 25.095], [3.608, 6.111, 21.29], [0.839, 7.822, 25.516], [0.833, 0.826, 25.517], [4.939, 2.575, 25.095], [2.513, 4.421, 21.851], [0.838, 4.322, 25.516], [5.172, 5.924, 17.686], [3.646, 7.825, 25.458], [3.661, 9.75, 21.356], [10.188, 2.575, 25.093], [7.967, 8.388, 16.944], [2.463, 0.784, 21.885], [0.077, 3.232, 16.74], [6.413, 9.573, 23.696], [8.936, 6.077, 23.507], [8.07, 9.454, 20.058], [3.94, 3.429, 17.784], [8.649, 0.452, 13.905], [10.466, 0.31, 14.148], [6.382, 4.64, 14.752], [7.757, 7.548, 21.824], [6.842, 7.722, 20.168], [7.317, 6.484, 16.121], [4.834, 2.568, 14.426], [0.036, 5.131, 15.504], [8.4, 10.284, 17.568], [3.126, 0.931, 16.795], [8.503, 5.148, 14.967], [3.853, 5.166, 15.557], [1.859, 5.578, 15.549], [3.038, 2.081, 15.089], [5.115, 4.307, 18.597], [4.559, 9.08, 16.886], [0.19, 9.594, 15.28], [8.562, 5.649, 12.996], [6.593, 3.481, 18.143], [5.596, 9.173, 20.888], [0.484, 4.595, 18.15], [3.337, 9.84, 19.296], [2.002, 6.341, 14.069], [5.441, 6.031, 15.754], [9.932, 1.739, 17.896], [2.527, 5.995, 19.627], [4.186, 10.423, 17.82]]}, "structure_after_r2SCAN": {"cell_angstrom": [10.5, 10.5, 31.0], "elements": "Si Si O O Si O O Si O Si Si Si O O O O Si Si O O O O Si O O O O O Si O Si O O O O O Si O Si O Si O O O O O O O O O Si O Si Si Si Si O Si O O O O O Si Si O O O O O O Si O O O O O O Hf O O O O O Hf O O Hf O Hf O O Hf O O O Hf Hf O Hf Hf O O Hf O O O O Hf Hf O Hf Hf Hf O O O O Hf O O O O O O O Hf O Hf Hf O O Hf O O O O Hf Hf Hf O Hf O O O O O Mo O O Mo O O O O O In O Mo In Mo O O O O O O O O Mo O O Mo", "tags": "10011110111001011101001010100101101010011100011111101000111000010011101011221221211222222111112112122221121222212121111222111111212221212121112211111111111111111111111111111", "positions_angstrom": [[5.934, 3.41, 13.689], [10.06, 7.42, 6.579], [2.42, 7.739, 7.717], [3.717, 8.114, 10.026], [7.28, -0.003, 14.583], [0.583, 3.392, 9.75], [8.79, 5.7, 10.255], [6.4, 3.985, 7.125], [5.684, 10.165, 10.83], [2.525, 1.432, 12.127], [8.13, 2.467, 11.771], [7.18, 6.887, 6.272], [9.618, 8.591, 7.631], [4.13, 1.222, 12.189], [2.889, 2.609, 8.641], [0.607, 9.265, 9.946], [0.525, 3.518, 11.362], [7.494, 4.838, 9.852], [6.654, 5.325, 6.183], [0.346, 5.068, 11.753], [2.307, 5.9, 5.922], [6.117, 7.909, 5.542], [4.937, 5.191, 11.256], [0.992, 3.598, 7.115], [4.048, 4.258, 10.29], [8.722, 7.001, 5.713], [9.847, 7.571, 11.64], [6.251, 1.048, 8.689], [8.091, 9.01, 7.995], [5.304, 4.227, 12.471], [3.432, 8.661, 8.567], [1.996, 0.676, 10.835], [2.054, 0.883, 13.612], [0.709, 1.144, 8.563], [6.177, 5.674, 10.323], [4.889, 4.062, 7.695], [9.491, 5.996, 11.716], [2.571, 5.163, 8.396], [4.986, 8.916, 6.167], [1.888, 7.894, 11.834], [1.485, 0.035, 9.448], [0.261, 9.882, 12.48], [0.806, 8.001, 5.675], [0.138, 6.085, 7.34], [6.625, 2.439, 6.544], [6.12, -0.023, 13.452], [7.842, 1.065, 11.026], [6.699, 8.116, 18.401], [9.745, 2.657, 11.967], [7.516, 3.516, 10.748], [3.47, 7.864, 11.596], [2.778, 10.134, 8.56], [0.517, 8.646, 11.462], [1.266, 2.675, 8.45], [3.678, 4.028, 8.761], [6.469, 0.862, 7.064], [4.15, 6.44, 11.903], [5.031, 10.35, 12.286], [7.311, 2.673, 13.173], [7.447, 4.266, 8.324], [7.717, 10.283, 7.008], [4.834, 8.659, 7.773], [3.55, 8.438, 5.48], [6.907, 0.256, 9.984], [1.484, 5.181, 7.17], [7.299, 7.582, 7.758], [1.902, 2.94, 12.045], [7.838, 9.526, 9.487], [7.003, 1.09, 15.728], [5.354, 0.035, 6.139], [4.106, 9.046, 12.504], [2.321, 7.546, 6.102], [7.794, 4.229, 21.83], [4.769, 4.061, 20.349], [3.725, 4.293, 25.464], [6.17, 7.787, 25.512], [7.565, 1.01, 21.936], [6.49, 6.035, 23.7], [7.607, 0.787, 23.98], [2.002, 3.58, 15.819], [3.769, 6.032, 23.504], [7.542, 9.028, 15.166], [2.911, 7.864, 21.744], [9.024, 9.535, 23.503], [7.608, 4.286, 23.986], [8.978, 7.788, 25.461], [3.724, 0.788, 25.455], [2.359, 7.784, 23.982], [6.166, 0.783, 25.505], [1.288, 4.382, 19.975], [5.835, 0.664, 18.308], [4.88, 1.072, 20.936], [9.796, 0.001, 19.247], [1.972, 6.75, 16.846], [8.972, 0.789, 25.456], [5.155, 7.414, 14.934], [0.768, 7.215, 18.571], [10.272, 6.035, 25.089], [0.077, 6.373, 20.241], [2.359, 4.286, 23.986], [5.024, 9.533, 25.083], [6.489, 2.537, 23.698], [1.244, 9.536, 23.702], [6.689, 0.356, 20.333], [0.259, 1.696, 15.174], [6.169, 4.282, 25.515], [2.274, 2.685, 19.834], [9.018, 2.54, 23.504], [5.021, 6.034, 25.091], [2.356, 0.787, 23.984], [3.768, 2.543, 23.505], [9.004, 5.769, 21.384], [7.61, 7.785, 23.985], [3.496, 2.467, 21.321], [1.24, 6.035, 23.694], [9.706, 7.368, 17.424], [5.42, 6.661, 20.494], [7.895, 6.208, 19.704], [8.946, 2.415, 21.366], [8.976, 4.293, 25.461], [3.772, 9.533, 23.499], [1.239, 2.536, 23.694], [10.266, 1.091, 20.803], [8.005, 1.725, 19.531], [8.71, 3.37, 16.282], [10.215, 4.017, 21.152], [7.888, 1.759, 17.381], [0.666, 9.098, 19.052], [10.271, 9.535, 25.091], [3.681, 6.081, 21.282], [0.92, 7.783, 25.511], [0.915, 0.787, 25.513], [5.021, 2.536, 25.09], [2.59, 4.378, 21.838], [0.919, 4.283, 25.512], [5.213, 5.897, 17.655], [3.728, 7.786, 25.454], [3.746, 9.704, 21.354], [10.27, 2.536, 25.088], [8.081, 8.331, 16.931], [2.554, 0.739, 21.877], [0.154, 3.183, 16.734], [6.495, 9.534, 23.692], [9.018, 6.037, 23.503], [8.162, 9.409, 20.056], [3.982, 3.417, 17.77], [8.735, 0.409, 13.87], [10.542, 0.231, 14.155], [6.444, 4.583, 14.746], [7.824, 7.509, 21.814], [6.918, 7.675, 20.159], [7.387, 6.425, 16.102], [4.916, 2.484, 14.46], [0.11, 5.08, 15.466], [8.494, 10.22, 17.556], [3.174, 0.855, 16.79], [8.56, 5.078, 14.957], [3.931, 5.138, 15.472], [1.927, 5.557, 15.528], [3.102, 2.037, 15.108], [5.183, 4.275, 18.569], [4.654, 9.022, 16.876], [0.206, 9.476, 15.252], [8.588, 5.625, 12.988], [6.634, 3.419, 18.085], [5.678, 9.124, 20.894], [0.579, 4.527, 18.144], [3.431, 9.762, 19.279], [2.055, 6.367, 14.073], [5.507, 6.007, 15.743], [9.999, 1.697, 17.892], [2.579, 5.974, 19.635], [4.265, 10.363, 17.806]]}, "run_times": ["melt and quench of 2 cells with the learned potential PET-MAD, 64 runs (173 atoms): 3,303 to 6,552 s each on 4 vCPUs (AMD EPYC).", "r²SCAN relaxation, 128 runs (173 atoms): 122 to 1,024 s each on 16 vCPUs (AMD EPYC, Intel Xeon).", "HSE06 single point, 3 runs (173 atoms): 577 to 1,211 s each on 16 vCPUs (AMD EPYC, Intel Xeon)."]}